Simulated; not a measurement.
{"formula": "Ba3Cr2O8", "space_group": "R-3m", "property": "relaxed structure and ground state", "method": {"name": "PBE", "program": "dft", "in_general": "The crystal is relaxed with density functional theory in a plane-wave PAW code, using PBE, a GGA functional, with spin. DFT starts from a learned potential's guess (PET-MAD or PET-OMat) where that lies near the starting structure, and from the starting structure too where the guess goes far. A few collinear magnetic orders are tried wherever a moment survives, and the relaxation keeps the starting symmetry unless such an order lowers it. All this is at 0 K, for perfectly ordered crystals, without zero-point energy, spin–orbit coupling, a Hubbard U or long-range dispersion forces.", "caveats": ["The ground state's runs didn't search the filling of the open d or f shell, so a state of lower energy, perhaps with a gap, may have been missed."]}, "caution": "Some of these results are doubtful; see the notes after them.", "structure": {"cell": {"a": 5.804, "c": 21.484}, "sites": [["Ba", "3a", 0, 0, 0], ["Ba", "6c", 0, 0, 0.2064], ["Cr", "6c", 0, 0, 0.4069], ["O", "6c", 0, 0, 0.3281], ["O", "18h", 0.1604, 0.8396, 0.5659]], "relaxed_in": "PBE", "starting_structure": "a measured one from the Crystallography Open Database", "before_relaxation": {"space_group": "R-3m", "cell": {"a": 5.745, "c": 21.388}, "sites": [["Ba", "3a", 0, 0, 0], ["Ba", "6c", 0, 0, 0.2059], ["Cr", "6c", 0, 0, 0.407], ["O", "6c", 0, 0, 0.3287], ["O", "18h", 0.1617, 0.8383, 0.5654]]}}, "values": {"volume_Å3_per_atom": 16.07, "density_g_per_cm3": 5.12, "formation_energy_eV_per_atom": -2.521, "band_gap_eV": 0.0, "magnetic_order": "ferromagnetic", "net_spin_moment_μB_per_formula_unit": 2.0, "largest_atomic_spin_moment_μB": 0.72}, "measured": ["Measured at an unlisted temperature: a = 5.745 Å and c = 21.388 Å (Aczel et al., Acta Crystallographica E, 2007; COD 2216715). The relaxed volume is 2.5% larger. In the measured cell, the relaxed fractional coordinates put every atom within 0.02 Å of its measured place."], "notes_on_the_results": {"notes": ["Relaxed Ba₃Cr₂O₈: space group R-3m, 13 atoms in the primitive cell, 16.07 Å³ per atom, 5.12 g/cm³", "Neighbours: Ba1 has 12 O (6 at 2.78 and 6 at 3.35 Å). Ba2 has 10 O (1 at 2.61, 3 at 2.86 and 6 at 2.96 Å). Cr has 4 O (1 at 1.69 and 3 at 1.72 Å) [CrO₄ tetrahedron]. O1 has 1 Cr at 1.69 Å and 4 Ba (1 at 2.61 and 3 at 3.35 Å). O2 has 1 Cr at 1.72 Å and 4 Ba (1 at 2.78, 1 at 2.86 and 2 at 2.96 Å). The shortest Ba–Cr distance is 3.54 Å and Ba–Ba 3.76 Å.", "Formation energy: −2.521 eV per atom, from bcc Ba (space group Im-3m), antiferromagnetic bcc Cr (space group Im-3m) and O₂ molecules.", "Magnetism: ferromagnetic, with a net moment of 2.00 μB per formula unit (μ₀M = 0.112 T). The moments within atomic spheres, whose radii are about 0.4 of each atom's shortest bond and so grow with it, are Cr 0.72 μB.", "This is the lowest state found from 19 collinear starts. On the structure relaxed from parallel spins, rougher runs with fewer k-points give the states these energies in meV per Cr, by the share of Cr–Cr pairs that are opposed: parallel, 0; none at 4.00 Å and all at 4.61 Å, +8.1; all at 4.00 Å and none at 4.61 Å, +8.1; all at 4.00 Å and all at 4.61 Å, +11.6. With the full k-points, and relaxed only where that promised a gain, the best other state lies 7.8 meV per Cr higher. The list leaves out further states, from +13.1 up.", "The Cr ions lie on a symmetry axis with their d level partly filled. Uniform strains that split it led to no clearly lower state, but no run started from a Jahn–Teller distortion that alternates from ion to ion. So PBE could have missed a gap that needs such a distortion, or an order of the orbitals or charges.", "Band gap (PBE): none, so it is a metal. The density of states at the Fermi level, averaged over about 0.1 eV, is 0.91 per eV per atom. Its spin polarisation is 100%, in favour of the majority spin. It is a half-metal: the minority spin has a gap of 3.53 eV, with the Fermi level 2.79 eV above the gap's lower edge."]}, "run_times": {"this_calculation": ["PBE single point, 19 runs: from 2 s (13 atoms, 108 k-points, light settings) to 46 s (26 atoms, 49 k-points, spin-polarised, light settings) on 4 vCPUs, summing to 4.8 min.", "PBE single point, 10 runs (spin-polarised): from 5 s (26 atoms, 54 k-points, light settings) to 30 s (26 atoms, 392 k-points) on 16 vCPUs (AMD EPYC), summing to 2.4 min.", "PBE relaxation, 3 runs (13 atoms, spin-polarised): from 24 s (486 k-points, 2 steps) to 54 s (200 k-points, 11 steps) on 16 vCPUs (AMD EPYC), summing to 2.1 min.", "PBE single point with band energies, 3 runs (13 atoms, 784 k-points, spin-polarised): from 12 s (bands at 42 k-points) to 41 s (bands at 151 k-points) on 16 vCPUs (AMD EPYC), summing to 71 s.", "Together these used 1.8 vCPU-hours."]}}